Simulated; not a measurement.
{"formula": "NaLaCu2P2", "space_group": "P-3m1", "property": "plasma frequency and Fermi velocity", "method": {"name": "r²SCAN", "program": "The DFT code and BoltzTraP2 26.3.1", "known_error": "In our tests on 28 metals, its plasma frequencies missed the measured ones by 13% in the median and were mostly too high, most of all in the magnets Fe and FeSn, at 1.7 and 2.6 times the measured."}, "notes": ["BoltzTraP2 interpolated the bands from 572 irreducible k-points. The sums over the Fermi surface are at 300 K, without spin–orbit coupling. The plasma frequency is Drude's, unscreened. All electrons are taken to have one mean free path λ, which isn't calculated. Correlations that make electrons heavier are left out."], "structure": {"cell": {"a": 4.057, "c": 8.028}, "sites": [["Na", "1a", 0, 0, 0], ["La", "1b", 0, 0, 0.5], ["Cu", "2d", "1/3", "2/3", 0.2388], ["P", "2d", "1/3", "2/3", 0.7426]], "relaxed_in": "r²SCAN", "starting_structure": "a calculated one, made by putting other elements into a structure from the Materials Project or the Crystallography Open Database and relaxing it with the learned potential PET-OMat"}, "values": {"plasma_frequency_eV": 1.85, "rms_fermi_velocity_1e5_m_per_s": 4.75, "resistivity_times_mean_free_path_1e-16_ohm_m2": 69.5, "lowest_plasma_frequency_eV": 1.4, "highest_plasma_frequency_eV": 2.04, "resistivity_times_mean_free_path_along_best_axis_1e-16_ohm_m2": 58.4, "resistivity_times_mean_free_path_along_worst_axis_1e-16_ohm_m2": 112}, "ground_state": {"method": "r²SCAN", "program": "dft", "energy_above_hull_meV_per_atom": 0, "magnetic_order": "none"}, "notes_on_the_results": {"notes": ["The plasma frequency is 2.04 eV in the ab plane and 1.40 along c, with a root mean square of 1.85. On their own k-mesh, these sums have 0.11 states per eV and atom at the Fermi level.", "The resistivity times λ is 58.4 × 10⁻¹⁶ Ω m² in the ab plane and 112 along c, with a harmonic mean of 69.5."]}, "run_times": {"this_property": ["r²SCAN single point with band energies, 2 runs (6 atoms, 450 k-points): 12 s (bands at 98 k-points) and 17 s (bands at 202 k-points) on 4 vCPUs (Intel Xeon).", "r²SCAN single point with band energies, 3 runs (6 atoms, 450 k-points): from 9 s (bands at 320 k-points) to 22 s (bands at 572 k-points) on 16 vCPUs (Intel Xeon), summing to 42 s.", "BoltzTraP2, band interpolation and Boltzmann transport, 3 runs (6 atoms, 5 bands): from 4 s (98 irreducible k-points) to 6 s (572 irreducible k-points) on 4 vCPUs (AMD EPYC), summing to 14 s.", "Together these used 14 vCPU-minutes."]}}